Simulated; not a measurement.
{"formula": "Sr2PdZn5", "space_group": "Cmcm", "property": "plasma frequency and Fermi velocity", "method": {"name": "r²SCAN", "program": "The DFT code and BoltzTraP2 26.3.1", "known_error": "In our tests on 28 metals, its plasma frequencies missed the measured ones by 13% in the median and were mostly too high, most of all in the magnets Fe and FeSn, at 1.7 and 2.6 times the measured."}, "notes": ["BoltzTraP2 interpolated the bands from 1920 irreducible k-points. The sums over the Fermi surface are at 300 K, without spin–orbit coupling. The plasma frequency is Drude's, unscreened. All electrons are taken to have one mean free path λ, which isn't calculated. Correlations that make electrons heavier are left out."], "values": {"plasma_frequency_eV": 3.55, "rms_fermi_velocity_1e5_m_per_s": 4.58, "resistivity_times_mean_free_path_1e-16_ohm_m2": 20.2, "lowest_plasma_frequency_eV": 3.12, "highest_plasma_frequency_eV": 4.01, "resistivity_times_mean_free_path_along_best_axis_1e-16_ohm_m2": 16.8, "resistivity_times_mean_free_path_along_worst_axis_1e-16_ohm_m2": 23.0}, "structure": {"cell": {"a": 4.5, "b": 16.44, "c": 9.14}, "sites": [["Sr", "4a", 0, 0, 0], ["Sr", "4c", 0, 0.1969, 0.25], ["Pd", "4c", 0, 0.5617, 0.25], ["Zn", "4c", 0, 0.404, 0.25], ["Zn", "8f", 0, 0.1853, 0.6126], ["Zn", "8f", 0, 0.3455, 0.5148]], "relaxed_in": "r²SCAN", "starting_structure": "a calculated one from the Alexandria database"}, "ground_state": {"method": "r²SCAN", "program": "dft", "energy_above_hull_meV_per_atom": 50, "magnetic_order": "none"}, "notes_on_the_results": {"notes": ["The plasma frequency is 4.01 eV along c, 3.46 along a and 3.12 along b, with a root mean square of 3.55. On their own k-mesh, these sums have 0.49 states per eV and atom at the Fermi level.", "The resistivity times λ is 16.8 × 10⁻¹⁶ Ω m² along c, 21.8 along a and 23.0 along b, with a harmonic mean of 20.2."]}, "run_times": {"this_property": ["r²SCAN single point with band energies, 10 runs (16 atoms, 144 k-points): from 13 s (bands at 56 k-points) to 57 s (bands at 960 k-points) on 16 vCPUs, summing to 5.5 min.", "BoltzTraP2, band interpolation and Boltzmann transport, 5 runs (16 atoms): from 3 s (9 bands, 56 irreducible k-points) to 18 s (10 bands, 1,920 irreducible k-points) on 4 vCPUs (Intel Xeon), summing to 36 s.", "Together these used 90 vCPU-minutes."]}}